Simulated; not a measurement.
{"title": "HF splitting its H–F bond, from starts over Al and O, on hydroxylated α-Al₂O₃(1-102), with 4.1 terminal OH and 4.1 bridging OH per nm²", "sort": "an etchant's dissociation", "process": "chemical etching, by neutral molecules or atoms in a vacuum, with no ions, light or solvent", "equation": "the surface + HF(g) → F (on 1 Al) + H (on 1 O)", "notation": "A star marks an atom that is bound to the rest of the solid, a dot a dangling bond, and (g) one molecule or atom in the gas.", "surface": "hydroxylated α-Al₂O₃(1-102), with 4.1 terminal OH and 4.1 bridging OH per nm².", "molecules": ["HF, hydrogen fluoride"], "series": [{"series": "A molecule parts over two of the surface's atoms (the proton's relay: none; the surface: hydroxylated α-Al₂O₃(1-102), with 4.1 terminal OH and 4.1 bridging OH per nm²; the atoms to which its halves are drawn: Al and O)", "what_changes": "the etchant", "here": "HF"}, {"series": "A molecule parts over two of the surface's atoms (the etchant: HF; the proton's relay: none; the atoms to which its halves are drawn: a cation and O)", "what_changes": "the surface and its site", "here": "hydroxylated α-Al₂O₃(1-102), with 4.1 terminal OH and 4.1 bridging OH per nm²; Al and O"}], "method": {"slab": "The slab was cut from the bulk crystal, with 3 layers of five planes, of which the lowest is held. Water was split on it, at places that were sought with the learned potential PET-MAD and ranked in r²SCAN+rVV10. Its back has the same ending, which is held too. For this record DFT relaxed all but the 65 held atoms of the slab's 180 (Al₆₀H₂₀O₁₀₀), in a periodic cell of 10.80 by 11.29 Å at 87° (1.22 nm²) that is 27.5 Å high. The cell's sides and the held atoms' places were set beforehand, with our DFT code, another plane-wave PAW code.", "dft": "Plane-wave PAW DFT in VASP 6.6.1, with a cutoff of 500 eV, the Γ point alone, Gaussian smearing of 0.01 eV and a dipole correction. Each gas is one molecule in a box, at the same cutoff. The PAW datasets are VASP's Al, F_GW_new, H_GW and O_GW_new, whose projectors are applied in real space on slabs. Structures were converged on r²SCAN+rVV10's own forces, to 0.03 eV/Å unless a doubt says otherwise, by our optimiser, in which a learned potential only chooses the next point. Each energy is then a single point from a fresh start, with its total moment held at a whole number. Where a closed shell on a slab had orbitals that polarise easily, or a narrow gap, a start with opposed moments was tried too, and a triplet if that won, if the gap was narrow or, in r²SCAN+rVV10, if one atom had filled and empty levels close together. A molecule with a small gap was tried at other total moments. Other methods began from r²SCAN+rVV10's moments, and on a slab kept an open shell's total. The lowest state is given, and that search can miss a lower one. The values in HSE06-D3(BJ), rev-vdW-DF2 and RPBE are such single points on r²SCAN+rVV10's structures, and not those methods' own minima or saddles. RPBE has no dispersion term, so can put a state that dispersion binds, as it does a large adsorbed molecule, far too high. Short launches in RPBE start each run, seed its spins, and print the charges of r²SCAN+rVV10's orbitals, which they then hold still. Their energies and forces, of which VASP can warn, aren't used. HSE06's exact exchange is on VASP's coarser grid (PRECFOCK = Fast), which by an estimate puts about 1% of such cases off by 0.02 to 0.05 eV, or over 10% of a small value.", "search": "Paths were searched with the potential PET-MAD (PET-MAD-S 1.6, learned from r²SCAN without spin), with D3(BJ) added. From 2 choices of reacting atoms it relaxed 128 poses with the bonds half made, tried to climb from 11 of them to saddles, and drove the bonds from 16 other starts, and found 16 paths, repeats included. The choices were of these sorts: over two bonded atoms; over two atoms that aren't bonded. One of the lowest paths was then tried in DFT. A lower path, or another reaction altogether, may exist. Any barrier between the gas and the path's start wasn't searched for in DFT. Beside those counts, a second search from 24 new starts, with another learned potential, offered DFT no further path.", "zero_point_terms": "They are harmonic, from the vibrations of 11 atoms at and around the reacting bonds, with all the others held. DFT's are from central differences of 0.03 Å, which soften the turning of an X–H, so that a free H₂'s or HF's reads up to about 200i cm⁻¹. "}, "known_errors": ["This sort of step hasn't been checked against measurements. Where 17 saddles from the same search were set against experiments, mostly for small molecules on silicon and metals, r²SCAN+rVV10's energy from the gas was off by 0.38 eV on average (70% of their mean size), and too low in 16. These checks, and any counts of repeated searches, are from calculations in our DFT code, another code. The quickest 26 of 28 steps that were searched afresh in both codes had the same sort of outcome, though in one a search found only a part of the path. Their r²SCAN+rVV10 barriers and other energies differed by a mean 0.018 eV (under 2%), and by at most 0.05 eV but for two reaction energies (0.13 and 0.28 eV), whose searches probably found different products. The other 2 weren't compared.", "In a random 44 steps with a whole barrier, a harder search from another seed moved that by a mean 0.04 eV (3%), and lowered no highest saddle by over 0.05 eV, but in two it found only a barrier 0.3 or 0.5 eV (5 or 48%) higher. Of eight with a partial or stray path, it lowered one by 1.05 eV (75% of those barriers' mean). Of 11 with no barrier, it gave a saddle in one. ", "Energies are electronic ones, extrapolated to no smearing, with no zero-point, thermal or entropy terms and no spin–orbit coupling. They hold for this slab and coverage, and the slab's size wasn't varied for this case."], "reacting_bonds": {"mechanism_searched": "The molecule's F is drawn towards Al, but may end elsewhere. Its H is drawn towards O, but may end elsewhere.", "site_and_mechanism": "over two bonded atoms", "bonds_to_break": ["F181–H182"], "pairs_that_the_search_drew_together": ["Al146–F181", "O156–H182"]}, "outcome": "No barrier was found along this path. DFT followed it downhill to the reacted state. It starts 0.34 eV below the reactants apart, with the gas's nearest atom 2.5 Å from one of the surface's.", "values": [{"quantity": "barrier from the path's start to its end", "definition": "No saddle was found, in r²SCAN+rVV10. The other methods didn't test that.", "eV": {"r²SCAN+rVV10": 0.0}}, {"quantity": "reaction energy", "definition": "The energy of the path's end less that of the reactants apart. It's negative where the step releases energy. The product is the minimum in which this path ends, and may not be the lowest.", "eV": {"r²SCAN+rVV10": -2.23, "HSE06-D3(BJ)": -2.04, "rev-vdW-DF2": -2.02, "RPBE": -1.5}, "agreement": "The slab's 3 methods with dispersion agree on the sign, and span 0.21 eV, or 9% of r²SCAN+rVV10's value. RPBE, without dispersion, has the same sign as r²SCAN+rVV10.", "zero_point_term_to_add_eV": {"r²SCAN+rVV10": 0.12}}], "notes": ["A separate search over sites and conformers found no product of this equation alone that lies more than 0.05 eV below this path's."], "states": {"about": "All of these are r²SCAN+rVV10's, unless a key names another method. An atom's number is its place in the cell, and a bonded neighbour is any atom within about 1.3 times the sum of the covalent radii, which at a saddle can be a mere contact. Energies count from the surface before the step, with any arriving gas far away. Stiff vibrations are the harmonic ones above 1300 cm⁻¹, of the atoms around the reacting bonds alone. A slab's gap and edges are those of the whole thin slab at its k-points, surface states and underside included, so they aren't the material's own. Where a molecule has no bound empty level, its LUMO is a state of its box. The dipole is the whole cell's, and is positive where its positive end is on top. Bader's charges are from VASP's smooth valence density, in basins that critic2 found, and in tests lay up to 0.23 e from those of our DFT code (about 6% of Si's, and 10% of H's). ", "in_order": [{"state": "the surface before the step", "is": "a minimum", "stiff_vibrations_per_cm": [2858], "bonded_neighbours_Å": {"Al146": "O156 1.77, O138 1.83, O116 1.85, O161 1.93, O143 1.93", "O156": "Al146 1.77, Al151 1.86, Al135 1.93"}, "bader_charges_e": {"Al146": 2.49, "O156": -1.65}, "gap_eV": {"r²SCAN+rVV10": 5.19, "HSE06-D3(BJ)": 6.15}, "band_edges_from_the_vacuum_eV": {"r²SCAN+rVV10": {"highest_filled": -6.53, "lowest_empty": -1.34}, "HSE06-D3(BJ)": {"highest_filled": -7.38, "lowest_empty": -1.23}}, "dipole_e_Å": 0.0}, {"state": "the arriving gas", "is": "a molecule of HF", "lengths_Å": {"F181–H182": 0.92}, "stiff_vibrations_per_cm": [4055], "bonded_neighbours_Å": {"F181": "H182 0.92", "H182": "F181 0.92"}, "bader_charges_e": {"F181": -0.77, "H182": 0.77}, "homo_lumo_gap_eV": {"r²SCAN+rVV10": 9.72, "HSE06-D3(BJ)": 10.73}}, {"state": "the path's start", "is": "no minimum, but the point from which DFT's free relaxation began, as the potential's search placed it", "energy_eV": -0.34, "lengths_Å": {"F181–H182": 0.93, "Al146–F181": 3.91, "O156–H182": 2.45}}, {"state": "the path's end", "is": "a minimum", "energy_eV": -2.23, "lengths_Å": {"F181–H182": 1.9, "Al146–F181": 4.32, "O156–H182": 0.98}, "stiff_vibrations_per_cm": [2749, 3516], "bonded_neighbours_Å": {"Al146": "O138 1.81, O116 1.82, O156 1.86, O143 1.86, O161 1.91", "O156": "H182 0.98, Al146 1.86, Al151 2.04, Al135 2.16", "F181": "Al150 1.75", "H182": "O156 0.98"}, "bader_charges_e": {"Al146": 2.5, "O156": -1.52, "F181": -0.86, "H182": 0.66, "sum over the atoms from the gas": -0.2}, "gap_eV": {"r²SCAN+rVV10": 5.09, "HSE06-D3(BJ)": 6.07}, "dipole_e_Å": -0.23, "other_bonds_since_the_reactants": "Al150–F181 formed"}]}, "structures": {"about": "Positions in Å of the reacting groups and the atoms that hold them, with the vacuum along +z. The minima and saddles are r²SCAN+rVV10's. The slab is periodic in its plane, so two bonded atoms may be printed a cell apart.", "the path's start": "O116 7.18 9.92 15.01; Al135 6.13 11.42 15.44; O138 9.55 10.81 16.12; O143 8.80 8.33 16.16; Al146 8.00 10.01 16.66; Al150 3.81 12.28 16.67; Al151 7.14 13.31 17.00; O156 7.07 11.44 17.16; O161 6.60 8.80 17.21; F181 7.31 10.87 20.40; H182 6.95 10.86 19.55", "the path's end": "O116 7.17 9.94 15.02; Al135 6.05 11.42 15.36; O138 9.52 10.81 16.14; O143 8.79 8.32 16.15; Al146 8.01 9.94 16.64; Al150 3.87 12.27 16.95; Al151 7.15 13.43 16.91; O156 7.08 11.43 17.26; O161 6.59 8.82 17.25; F181 4.67 11.97 18.47; H182 6.35 11.29 17.90"}, "run_times": ["search for the step's paths with the learned potential PET-MAD and D3(BJ) (182 atoms): 3,077 s on 16 vCPUs (AMD EPYC).", "starts for a second search with the learned potential PET-MAD and D3(BJ) (182 atoms): 515 s on 8 vCPUs (AMD EPYC).", "searches for saddles and their ends with a learned potential, and not DFT (182 atoms): 16 s on one shared H100.", "r²SCAN+rVV10 relaxation in VASP, with the learned potential PET-MAD choosing the steps, 4 runs (180 to 182 atoms): 451 to 1,081 s each on 32 vCPUs (AMD EPYC).", "r²SCAN+rVV10 single point in VASP, after a rough start in RPBE, 6 runs (180 to 182 atoms): 342 to 524 s each on 32 vCPUs (AMD EPYC, Intel Xeon).", "r²SCAN+rVV10 relaxation of a molecule in VASP, with the learned potential PET-MAD choosing the steps (2 atoms): 112 s on 8 vCPUs (AMD EPYC).", "r²SCAN+rVV10 single point of a molecule in VASP, after a rough start in RPBE (2 atoms): 94 s on 8 vCPUs (AMD EPYC).", "r²SCAN+rVV10 search for saddles and their ends in VASP, with the learned potential PET-MAD choosing the steps (182 atoms): 2,573 s on 32 vCPUs (AMD EPYC).", "search for the lowest product with the learned potential PET-MAD and D3(BJ) (182 atoms): 783 s on 16 vCPUs (Intel Xeon).", "rev-vdW-DF2 single point of a molecule in VASP, after a rough start in RPBE (2 atoms): 34 s on 8 vCPUs (AMD EPYC).", "RPBE single point of a molecule in VASP, after a rough start in RPBE (2 atoms): 20 s on 8 vCPUs (AMD EPYC).", "HSE06-D3(BJ) single point of a molecule in VASP, after a rough start in RPBE (2 atoms): 30 s on 8 vCPUs (AMD EPYC).", "rev-vdW-DF2 single point in VASP, after a rough start in RPBE, 2 runs (180 to 182 atoms): 274 to 345 s each on 16 vCPUs (AMD EPYC, Intel Xeon).", "RPBE single point in VASP, after a rough start in RPBE, 2 runs (180 to 182 atoms): 283 to 438 s each on 16 vCPUs (AMD EPYC).", "HSE06-D3(BJ) single point in VASP, after a rough start in RPBE, 2 runs (180 to 182 atoms): 509 to 739 s each on 32 vCPUs (AMD EPYC, Intel Xeon).", "r²SCAN+rVV10 force constants by finite differences in VASP, 2 runs (180 to 182 atoms): 5,895 to 7,300 s each on 32 vCPUs (AMD EPYC).", "r²SCAN+rVV10 force constants by finite differences in VASP (2 atoms): 263 s on 8 vCPUs (AMD EPYC)."]}